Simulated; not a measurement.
{"formula": "BaSr2TiO5", "space_group": "Immm", "property": "refractive index and optical absorption", "method": {"name": "r²SCAN by independent particles, moved to HSE06's gap, without excitons, local fields, phonons or spin–orbit coupling", "program": "dft", "known_error": "In our tests on 54 crystals with direct gaps over 1.2 eV, it missed the refractive index measured below the gap by 3% on average, while Abbe numbers were about a quarter too high, and absorption near the edge was often only half the measured."}, "notes": ["The onsets share the error of HSE06's gap. In our tests on 35 oxides of early transition metals to which it gave over 4 eV, HSE06's gap was always wider than the measured one, mostly an edge of absorption, by 1.0 eV on average.", "The remaining notes are on the crystal's structure and ground state.", "In a wide-gap oxide of Ti, V, Nb, Ta, Mo or W, the gap in r²SCAN is typically 0 to 15% below the measured edge of absorption, by our tests."], "values": {"refractive_index_at_long_wavelengths": 2.01, "electronic_permittivity": 4.04, "refractive_index_at_589_nm": 2.06, "refractive_index_at_589_nm_by_polarisation": {"along a": 2.08, "along b": 2.04, "along c": 2.07}, "birefringence_at_long_wavelengths": 0.035, "birefringence_at_589_nm": 0.04, "abbe_number": 27, "onset_of_direct_absorption_at_1_per_μm_eV": 4.52, "onset_above_band_gap_eV": 0.21, "onset_of_direct_absorption_at_10_per_μm_eV": 4.79, "direct_absorption_at_589_nm_per_μm": 0, "efficiency_of_an_ideal_solar_cell_0.5_μm_thick_by_direct_absorption_percent": 0.0}, "structure": {"cell": {"a": 3.878, "b": 5.987, "c": 11.74}, "sites": [["Ba", "2a", 0, 0, 0], ["Sr", "4j", 0.5, 0, 0.2863], ["Ti", "2c", 0.5, 0.5, 0], ["O", "2d", 0.5, 0, 0.5], ["O", "8l", 0, 0.2309, 0.376]], "relaxed_in": "r²SCAN", "starting_structure": "a calculated one from the Alexandria database"}, "ground_state": {"method": "r²SCAN", "program": "dft", "energy_above_hull_meV_per_atom": 29, "magnetic_order": "none"}, "notes_on_the_results": {"notes": ["Every transition is moved up by 1.13 eV, which makes the least direct gap 4.31 eV, as in HSE06. That is also its band gap.", "The transition across r²SCAN's least direct gap, at Γ, is forbidden or nearly so: its Kane energy 2|p|²/m is under 0.01 eV. The first transition at that point whose mean Kane energy is 1 eV or more lies 1.10 eV higher.", "Some polarisation reaches 1 per μm at 4.49 eV, and at 4.72 eV all of them do, a spread of 0.24 eV. By axis, it is first reached at 4.56 eV along a, 4.49 eV along b and 4.72 eV along c.", "Up to 11 eV, the mean ε₂, smoothed, has peaks of 4.9 at 5.6 eV, 6.2 at 9.0 eV and 3.9 at 10.6 eV."]}, "run_times": {"this_property": ["HSE06 single point with band energies (9 atoms, 48 k-points, bands at 4 k-points): 15 s on 16 vCPUs (AMD EPYC).", "r²SCAN single point with independent-particle optics, 2 runs (9 atoms, 128 k-points): 11 s (1 k-point for the optics, 36 empty bands) and 2.0 min (50 empty bands) on 4 vCPUs (AMD EPYC).", "Together these used 13 vCPU-minutes."]}}